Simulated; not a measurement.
{"formula": "GeSb2Te4", "space_group": "R3m", "property": "point defect", "of": {"defect": "Te vacancy", "site": ["Te", "3a", 0, 0, 0.1081]}, "method": {"name": "r²SCAN+rVV10 supercell at one k-point, searched from several starting structures in PBEsol, corrected for its size, and set against HSE06's band edges", "program": "VASP 6.6.1, with our DFT code for the band edges and the permittivity, and pydefect 0.10.1 for the correction", "known_error": "Seven anion vacancies' levels were 0.6 eV from measured ones on average; formation energies were 0.5 eV off for Schottky and Frenkel pairs, nearly all in halides, and a like calculation of neutral oxygen vacancies was 0.8 eV off."}, "notes": ["The remaining notes are on the crystal's structure and ground state.", "Without spin–orbit coupling, a narrow gap in r²SCAN+rVV10 of a compound of Sb, Te, Hg or Tl can be too wide as well as too narrow.", "With spin–orbit coupling a gap in r²SCAN+rVV10 is usually too narrow, so it needn't be nearer the real one than the gap without."], "caution": "Some of these results are doubtful; see the notes after them.", "structure": {"cell": {"a": 4.223, "c": 42.779}, "sites": [["Ge", "3a", 0, 0, 0], ["Sb", "3a", 0, 0, 0.2422], ["Sb", "3a", 0, 0, 0.4816], ["Te", "3a", 0, 0, 0.1081], ["Te", "3a", 0, 0, 0.3663], ["Te", "3a", 0, 0, 0.6164], ["Te", "3a", 0, 0, 0.8624]], "relaxed_in": "r²SCAN+rVV10", "starting_structure": "a calculated one from the Materials Project"}, "values": {"host_band_gap_eV": 0.4, "stable_charges": [0], "further_charges_may_be_stable": true, "transition_levels": [], "formation_energy_with_fermi_level_at_valence_band_top_eV": {"+2": 1.32, "0": 1.09}, "formation_energy_with_fermi_level_in_mid_gap_eV": 1.09, "growth_for_these_energies": {"favours_the_defect": "most", "chemical_potentials_from_elements_at_0_K_eV": {"Te": -0.14}, "in_equilibrium_with": ["the phases into which the crystal would decompose, in its place", "elemental Ge", "solid GeSbTe₃ (structure by analogy)", "solid GeSb₆Te₁₀ (structure by analogy)"]}}, "ground_state": {"method": "r²SCAN+rVV10", "program": "our DFT code", "energy_above_hull_meV_per_atom": 17, "magnetic_order": "none"}, "notes_on_the_results": {"notes": ["Charges from +2 to 0 were calculated, in a supercell of 49 atoms whose images lie 11.2 Å apart. There, at one mean-value k-point, away from Γ, VASP relaxed nine defect structures with PBEsol, and then, with r²SCAN+rVV10, the best at each charge that the defect held. A relaxation stops, often at its first step in the second functional, once it is predicted to gain under 4 meV more in the first or 8 meV in the second, and that gain is counted. One that runs out of steps may have up to 50 meV left. The size correction (after Kumagai and Oba) uses a static permittivity of 23 to 141 by axis, from our DFT code's perturbation theory with r²SCAN. That functional gives this crystal a direct gap of only 0.33 eV, so the permittivity is a rough one, from a coarse k-mesh that avoids the points of high symmetry. Of three sites it is on the one that is lowest at a charge of +2, by 0.16 and 0.25 eV in PBEsol. Its other charges were started only there, and on another site its levels may differ. Of the four sites that Te has, only three were calculated.", "Aligned by the mean electrostatic potential, HSE06's valence-band top lies 0.06 eV below r²SCAN+rVV10's, and its conduction-band bottom 0.08 eV above r²SCAN+rVV10's, whose gap is 0.26 eV with the supercell's settings. Spin–orbit coupling is left out, and may narrow that gap by up to a few tenths of an eV. Unless it is said below, a deep level stays put while those edges move, so its depth changes by that edge's shift.", "The defect seems to be neutral at every Fermi level, with no level in the gap. No positive state was found to be stable in the gap (though the crossing (+2/0) lies only 0.11 eV inside the valence band).", "At a charge of 0, its 3 nearest Sb (at first 2.98 Å away) move by up to 0.1 Å outwards and 0.3 Å inwards.", "These energies put the crystal 17 meV per atom above its competing phases of other formulas, which is within the functional's error, so it is taken as level with them, which narrows the chemical potentials' range or fixes them.", "No run was made at a negative charge, since the search stops where PBEsol shows no level of the defect's own for more electrons, so such a state isn't ruled out. Not every starting structure settled in the search for a distortion that traps an electron at a charge of +2, so a lower state at a charge of +1 may have been missed.", "A separate search, for the crystal's doping limits, found this defect lower, with a formation energy at the valence-band top of 0.33 eV at a charge of −2 and −0.05 eV at −3, though perhaps on another site. So a stable charge or a level may be missing or wrong here.", "At a charge of +2, where it isn't stable, the last carriers may be the band's own, which only so small a cell holds near the defect.", "The remaining notes are on the crystal's structure and ground state.", "The crystal's relaxation moved far from the starting structure.", "Another structure of this formula, one from Alexandria in space group R-3m, lies 9 meV per atom below the crystal."]}, "run_times": {"this_property": ["Our DFT code, r²SCAN single point, 2 runs (7 atoms): 5 s (49 k-points) and 11 s (196 k-points) on 4 vCPUs (AMD EPYC).", "Our DFT code, r²SCAN single point with band energies, 7 runs (7 atoms): from 9 s (100 k-points, bands at 4 k-points) to 18 s (121 k-points, bands at 88 k-points) on 4 vCPUs (AMD EPYC), summing to 84 s.", "Our DFT code, HSE06 single point with band energies, 2 runs (7 atoms, 100 k-points): 30 min (bands at 3 k-points) and 34 min (bands at 5 k-points) on 16 vCPUs (AMD EPYC).", "Our DFT code, r²SCAN DFPT permittivity and Born charges with their ground state (7 atoms, 49 k-points): 7.0 min on 4 vCPUs (AMD EPYC).", "Our DFT code, r²SCAN DFPT Γ-point phonons with their ground state (7 atoms, 49 k-points): 7.3 min on 16 vCPUs (AMD EPYC).", "pydefect, finite-size charge corrections, 7 runs: 2 s each on 4 vCPUs, summing to 14 s.", "Its runs, timed or not, include those on the perfect crystal, and any on an element, but not those behind its hull of competing phases."]}}